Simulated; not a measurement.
{"material": "amorphous SiO₂/largely crystalline HfO₂ with an oxide layer of 50% Nd and 50% U, at 3.6×10¹⁴ cations/cm²", "family": "thinner and thicker dipole layers between amorphous silica and largely crystalline hafnia", "design": {"dopant": "U", "codopant": "Nd", "share": 50, "cations": 4}, "added_cations_1e14_per_cm2": {"Nd": 1.81, "U": 1.81}, "method": "Learned potentials made this structure. NEP89 quenched the two films, and PET-MAD relaxed them, and then, with every mass set to 25 u, melted the middle of the stack at 5000 K, held it at 3200 K for 4.5 ps, cooled it to 1400 K in 9 ps and then to 100 K, and relaxed it. r²SCAN in our DFT code at 500 eV (PAW, Γ point, dipole correction) then relaxed it for up to 12 steps, towards 0.12 eV/Å. Atoms tagged 0 stayed where the potentials put them, and those tagged 2 moved as one body. The undoped stacks' and crystalline oxides' values were calculated beforehand in our DFT code, with the same PAW files. A threshold shift is the vacuum step of a blank, which is the same stack with a layer of HfO₂, less this stack's. The learned potential is poor for open 4f shells, so it melted La in place of Nd, and only the DFT relaxation tells the two apart. There Nd is trivalent, with its 4f electrons held in the core, so their levels are left out of the gap. The blank's layer has as many cations as this one. What HSE06 adds to the blank is taken from a blank with eight. No cell was tested for whether bonds still join the silica to the hafnia.", "check_against_measurements": "At this dose the method failed its check. With La, Al and Y, mean shifts from the blank were 0.165 V off, where predicting no shift gives 0.166, though the three came out in the measured order. From the stack with no layer, which wasn't the check's zero, they were 0.05 V off. The measured values were interpolated or scaled from other doses, and the other elements and quantities are unchecked at this one. No measured shift was compared for Nd. No measured shift was compared for U.", "limits": "There is no silicon channel, gate metal or fixed charge, and the layer was put at the interface by hand. The potentials have no explicit long-range electrostatics. PET-MAD's energies favour large dipoles more than r²SCAN's do, so it probably exaggerates differences between layers. The slab's free faces can set its gap. The melt's height is fixed by an assumed volume for each oxide, which the added thickness mostly repeats.", "note": "This is one small glass. Its step scatters from glass to glass by 0.6 to 1.2 V, depending on the layer, so only the mean of many is a prediction. A state's shares are as our DFT code divides it among the atoms, and another division would give other shares.", "caution": "Some of these results are doubtful; see the notes after them.", "zero_of_the_shifts": "The blank only adds HfO₂ to HfO₂, which should shift nothing, yet its vacuum step lies 0.21 ± 0.05 V from that of the stack with no layer, for an unknown cause. So the zero of these shifts is unsure by about that much, and those from the blank were mostly more negative than the measured ones.", "threshold_shift_of_all_cells_V": {"mean": -0.228, "standard_error": 0.063, "cells": 125, "mean_from_the_stack_with_no_layer": -0.016}, "r2SCAN": {"vacuum_step_hafnia_less_silica_eV": -0.537, "slab_gap_eV": 1.348, "highest_filled_state_shares": {"O": 0.94, "Si": 0.0, "Hf": 0.05, "Nd": 0.0, "U": 0.0}, "lowest_empty_state_shares": {"O": 0.1, "Si": 0.0, "Hf": 0.0, "Nd": 0.0, "U": 0.9}, "threshold_shift_V": -0.155, "largest_force_left_eV_per_angstrom": 0.11, "dopants": {"Nd": {"effective_coordination_number": 5.41, "oxygen_bond_angstrom": 2.391, "share_of_its_oxygens_on_Si": 0.27, "share_of_its_oxygens_on_Hf": 0.64}, "U": {"effective_coordination_number": 5.81, "oxygen_bond_angstrom": 2.082, "share_of_its_oxygens_on_Si": 0.09, "share_of_its_oxygens_on_Hf": 0.73}}, "Si_O_Si_bridges": 45, "oxygens_on_one_Si": 6, "O_O_bonds": 0}, "structure_from_the_learned_potentials": {"cell_angstrom": [10.5, 10.5, 28.0], "elements": "O Si O O Si O O O O O O O Si Si O O Si Si O O Si O O O O O O Si Si O Si Si O Si Si Si O Si O O O Si Si O O O O O Si Si O O Si Si O O O O O O Si O O O O Si O O O O Si O O O O Hf O O Hf O O O O O O O Hf O O O O O O Hf O O O O Hf O O O Hf Hf O O Hf Hf O O O O O O O O Hf O Hf O Hf Hf O Hf O Hf O Hf O Hf Hf O Hf O O Hf O Hf Hf O O Hf O Hf O O O O Nd O O O U U Nd O O", "tags": "1110101000100111000001001001111110110001010111110001001000010100101100101222221122111122212121221122121111222111111212221222212121112121222112111111111111111", "positions_angstrom": [[2.306, 5.383, 10.225], [2.233, 9.385, 11.989], [0.085, 1.574, 10.306], [10.174, 3.996, 5.125], [7.695, 3.858, 11.658], [6.128, 1.006, 5.603], [3.025, 5.364, 12.885], [4.032, 7.667, 8.226], [0.287, 7.834, 7.441], [8.171, 8.088, 7.791], [8.21, 5.247, 12.287], [9.475, 1.37, 5.516], [5.433, 10.312, 6.497], [3.078, 4.208, 9.39], [9.84, 8.636, 9.818], [9.139, 10.437, 11.626], [9.619, 8.668, 8.191], [2.504, 10.096, 6.759], [2.319, 4.42, 5.504], [2.261, 8.677, 5.957], [0.765, 8.012, 5.897], [6.899, 7.276, 9.784], [1.303, 0.606, 6.386], [10.314, 9.224, 5.286], [8.799, 7.871, 12.215], [5.412, 8.695, 6.18], [7.575, 3.194, 5.427], [1.824, 5.198, 11.815], [5.71, 3.237, 10.611], [4.422, 4.064, 10.256], [6.13, 8.258, 10.861], [9.06, 1.304, 10.728], [10.243, 4.083, 9.706], [4.936, 7.294, 6.922], [7.668, 6.758, 12.705], [0.808, 3.011, 10.352], [6.409, 2.52, 7.729], [6.594, 1.3, 8.791], [6.242, 6.45, 7.369], [2.136, 2.887, 9.449], [8.523, 5.543, 8.349], [9.796, 8.9, 11.419], [10.264, 0.127, 6.17], [8.066, 1.141, 9.464], [1.289, 3.568, 11.82], [3.34, 8.654, 12.933], [6.213, 7.15, 12.118], [6.811, 9.577, 11.453], [9.132, 2.937, 5.834], [0.816, 5.0, 5.757], [6.099, 10.469, 7.98], [2.346, 8.683, 10.502], [6.217, 2.586, 6.104], [9.75, 4.507, 8.223], [0.65, 8.945, 12.29], [9.269, 3.171, 7.438], [0.504, 5.069, 7.355], [4.152, 6.164, 6.046], [0.719, 6.55, 5.193], [4.78, 8.868, 10.21], [3.755, 4.588, 6.276], [6.186, 3.409, 12.193], [2.544, 9.824, 8.351], [3.454, 4.271, 7.84], [2.346, 0.469, 12.276], [7.463, 6.754, 8.362], [0.594, 6.076, 12.276], [1.79, 4.298, 15.123], [3.888, 0.28, 6.356], [4.923, 3.544, 5.778], [3.424, 8.763, 9.301], [9.679, 10.195, 7.633], [3.484, 5.736, 17.316], [2.693, 2.321, 20.855], [10.468, 2.312, 21.05], [4.097, 7.562, 21.345], [2.726, 0.564, 22.806], [7.977, 0.564, 22.806], [7.543, 1.922, 18.78], [5.622, 7.308, 19.013], [10.461, 5.809, 21.054], [7.971, 4.063, 22.82], [0.64, 1.547, 16.074], [9.608, 5.844, 16.793], [9.068, 10.349, 14.402], [4.825, 6.731, 14.904], [9.344, 4.059, 21.345], [2.721, 4.061, 22.815], [0.287, 0.557, 22.864], [6.604, 0.043, 18.802], [2.685, 5.806, 20.858], [5.62, 1.723, 10.04], [7.935, 5.807, 20.86], [5.35, 5.4, 18.273], [7.944, 2.323, 20.859], [10.468, 9.307, 21.046], [6.933, 4.004, 18.576], [4.22, 1.264, 15.759], [1.435, 2.312, 22.437], [7.974, 7.56, 22.81], [7.819, 6.797, 14.318], [5.533, 7.567, 22.875], [6.589, 7.765, 15.72], [0.14, 10.061, 15.567], [9.262, 0.905, 19.206], [9.023, 2.802, 17.611], [4.097, 4.063, 21.344], [6.686, 2.315, 22.442], [5.214, 9.312, 21.053], [6.726, 6.045, 16.87], [4.159, 3.354, 14.108], [5.108, 4.055, 16.384], [4.844, 8.955, 16.515], [4.008, 4.275, 19.281], [8.945, 7.667, 19.246], [0.283, 7.56, 22.87], [4.939, 0.289, 17.472], [5.537, 0.563, 22.867], [9.349, 7.558, 21.342], [5.53, 4.063, 22.874], [7.137, 8.604, 19.006], [4.103, 0.565, 21.341], [2.722, 7.56, 22.812], [6.681, 5.812, 22.445], [5.218, 2.316, 21.052], [8.129, 4.58, 16.925], [5.211, 5.815, 21.059], [3.518, 8.563, 14.869], [2.692, 9.31, 20.857], [2.184, 5.166, 18.773], [10.162, 7.754, 17.659], [0.095, 9.835, 17.54], [1.434, 9.307, 22.437], [6.251, 9.087, 14.27], [7.944, 9.31, 20.858], [0.221, 1.807, 17.983], [0.28, 4.059, 22.871], [9.354, 0.559, 21.34], [6.684, 9.312, 22.439], [3.959, 0.569, 19.044], [7.766, 8.577, 17.097], [1.43, 5.807, 22.441], [7.618, 3.779, 15.206], [7.452, 10.22, 13.276], [7.13, 3.947, 10.112], [2.096, 9.953, 15.039], [10.332, 8.082, 15.623], [1.181, 6.847, 18.455], [10.443, 6.201, 14.436], [6.456, 1.7, 17.02], [6.517, 1.341, 13.857], [1.12, 3.521, 18.459], [3.424, 5.284, 15.002], [5.814, 2.648, 15.192], [2.378, 1.79, 14.148], [8.651, 2.535, 11.749], [2.252, 7.043, 15.09]]}, "structure_after_r2SCAN": {"cell_angstrom": [10.5, 10.5, 28.0], "elements": "O Si O O Si O O O O O O O Si Si O O Si Si O O Si O O O O O O Si Si O Si Si O Si Si Si O Si O O O Si Si O O O O O Si Si O O Si Si O O O O O O Si O O O O Si O O O O Si O O O O Hf O O Hf O O O O O O O Hf O O O O O O Hf O O O O Hf O O O Hf Hf O O Hf Hf O O O O O O O O Hf O Hf O Hf Hf O Hf O Hf O Hf O Hf Hf O Hf O O Hf O Hf Hf O O Hf O Hf O O O O Nd O O O U U Nd O O", "tags": "1110101000100111000001001001111110110001010111110001001000010100101100101222221122111122212121221122121111222111111212221222212121112121222112111111111111111", "positions_angstrom": [[2.183, 5.285, 10.167], [2.074, 9.183, 11.917], [0.016, 1.452, 10.281], [10.174, 3.996, 5.125], [7.598, 3.712, 11.638], [6.128, 1.006, 5.603], [2.929, 5.182, 12.772], [4.032, 7.667, 8.226], [0.287, 7.834, 7.441], [8.171, 8.088, 7.791], [8.159, 5.11, 12.194], [9.475, 1.37, 5.516], [5.433, 10.312, 6.497], [2.989, 4.121, 9.354], [9.768, 8.557, 9.813], [9.064, 10.317, 11.636], [9.619, 8.668, 8.191], [2.504, 10.096, 6.759], [2.319, 4.42, 5.504], [2.261, 8.677, 5.957], [0.765, 8.012, 5.897], [6.837, 7.215, 9.76], [1.303, 0.606, 6.386], [10.314, 9.224, 5.286], [8.637, 7.75, 12.205], [5.412, 8.695, 6.18], [7.575, 3.194, 5.427], [1.683, 5.045, 11.74], [5.59, 3.131, 10.629], [4.28, 3.927, 10.295], [6.01, 8.137, 10.826], [9.007, 1.188, 10.752], [10.186, 4.004, 9.693], [4.936, 7.294, 6.922], [7.531, 6.584, 12.618], [0.739, 2.884, 10.268], [6.409, 2.52, 7.729], [6.594, 1.3, 8.791], [6.242, 6.45, 7.369], [2.041, 2.799, 9.322], [8.523, 5.543, 8.349], [9.662, 8.767, 11.411], [10.264, 0.127, 6.17], [8.039, 1.082, 9.471], [1.219, 3.411, 11.735], [3.179, 8.401, 12.818], [6.077, 6.977, 12.035], [6.756, 9.432, 11.364], [9.132, 2.937, 5.834], [0.816, 5.0, 5.757], [6.099, 10.469, 7.98], [2.196, 8.542, 10.405], [6.217, 2.586, 6.104], [9.75, 4.507, 8.223], [0.516, 8.721, 12.256], [9.269, 3.171, 7.438], [0.504, 5.069, 7.355], [4.152, 6.164, 6.046], [0.719, 6.55, 5.193], [4.649, 8.792, 10.265], [3.755, 4.588, 6.276], [6.091, 3.288, 12.211], [2.544, 9.824, 8.351], [3.454, 4.271, 7.84], [2.158, 0.256, 12.228], [7.463, 6.754, 8.362], [0.454, 5.886, 12.252], [1.37, 3.935, 14.858], [3.888, 0.28, 6.356], [4.923, 3.544, 5.778], [3.346, 8.711, 9.289], [9.679, 10.195, 7.633], [3.058, 5.23, 17.082], [2.162, 1.676, 20.611], [9.936, 1.668, 20.806], [3.566, 6.918, 21.101], [2.194, -0.081, 22.562], [7.445, -0.08, 22.563], [7.101, 1.365, 18.552], [5.132, 6.76, 18.823], [9.93, 5.164, 20.81], [7.44, 3.419, 22.577], [0.372, 1.096, 16.057], [9.253, 5.347, 16.614], [8.852, 10.145, 14.376], [4.493, 6.362, 14.759], [8.812, 3.415, 21.102], [2.19, 3.416, 22.572], [-0.245, -0.087, 22.621], [6.104, -0.485, 18.563], [2.153, 5.162, 20.614], [5.559, 1.637, 10.015], [7.403, 5.162, 20.616], [4.947, 4.845, 18.12], [7.412, 1.678, 20.616], [9.936, 8.663, 20.802], [6.497, 3.459, 18.389], [3.835, 0.862, 15.52], [0.903, 1.667, 22.194], [7.442, 6.916, 22.567], [7.619, 6.454, 14.224], [5.001, 6.922, 22.631], [6.268, 7.297, 15.552], [-0.138, 9.615, 15.515], [8.752, 0.276, 18.973], [8.631, 2.299, 17.501], [3.566, 3.419, 21.101], [6.154, 1.67, 22.198], [4.682, 8.667, 20.81], [6.364, 5.565, 16.746], [3.755, 2.971, 13.934], [4.734, 3.627, 16.191], [4.505, 8.524, 16.318], [3.53, 3.702, 19.016], [8.433, 7.048, 19.013], [-0.249, 6.916, 22.626], [4.476, -0.166, 17.266], [5.006, -0.081, 22.624], [8.818, 6.914, 21.098], [4.998, 3.419, 22.63], [6.643, 8.06, 18.78], [3.571, -0.079, 21.098], [2.19, 6.916, 22.569], [6.15, 5.168, 22.202], [4.687, 1.671, 20.809], [7.77, 4.1, 16.808], [4.679, 5.17, 20.815], [3.178, 8.164, 14.732], [2.16, 8.666, 20.613], [1.727, 4.648, 18.555], [9.749, 7.28, 17.521], [-0.226, 9.341, 17.472], [0.902, 8.663, 22.194], [6.146, 8.744, 14.189], [7.412, 8.666, 20.614], [-0.191, 1.272, 17.935], [-0.252, 3.414, 22.628], [8.822, -0.085, 21.096], [6.152, 8.668, 22.196], [3.439, -0.007, 18.803], [7.413, 8.112, 16.926], [0.898, 5.163, 22.198], [7.264, 3.324, 15.074], [7.273, 9.954, 13.236], [7.009, 3.836, 10.11], [1.783, 9.555, 14.926], [9.995, 7.652, 15.498], [0.774, 6.366, 18.286], [10.132, 5.76, 14.359], [6.03, 1.228, 16.778], [6.15, 1.011, 13.611], [0.643, 3.029, 18.354], [3.088, 4.89, 14.852], [5.443, 2.24, 14.982], [1.988, 1.428, 14.162], [8.583, 2.42, 11.761], [1.902, 6.628, 14.912]]}, "notes_on_the_results": {"known_limit": "Where our DFT code holds a lanthanide's 4f shell in the core, it uses pslibrary's PAW files with an added f projector. That projector was set by agreement with VASP, so a repeat in VASP isn't wholly independent. "}, "run_times": ["melt and quench of 2 cells with the learned potential PET-MAD, 64 runs (157 atoms): 1,991 to 5,179 s each on 4 vCPUs (AMD EPYC, Intel Xeon).", "r²SCAN relaxation in our DFT code, 126 runs (157 atoms): 367 to 2,082 s each on 16 vCPUs (AMD EPYC, Intel Xeon).", "HSE06 single point in our DFT code, 4 runs (157 atoms): 545 to 947 s each on 16 vCPUs (AMD EPYC)."]}